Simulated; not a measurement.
{"subject": "Diffusion of one Al adatom on Ag(111) under 3% of biaxial compression", "series": ["Adatoms on Ag(111) under 3% of biaxial compression, in which the adatom changes", "Al adatoms on Ag(111), under strain, in which the biaxial strain changes"], "substrate": "The cell has Ag₆₄ and one adatom, in 11.19 × 11.19 Å at 60°, and is 22.6 Å high. It was cut from the fcc crystal (a = 4.077 Å in r²SCAN+rVV10), with close-packed rows along x, and its lowest 32 atoms are held. The clean slab was relaxed in each semilocal method, also from one random shake, which found nothing lower by over 0.02 eV. No other reconstruction was tried, whatever the real face does.", "method": {"r²SCAN+rVV10": "Plane-wave PAW in the DFT code, with a cutoff of 450 eV (the middle of a smooth one), 3 × 3 k-points centred on Γ, Gaussian smearing of 0.15 eV extrapolated to zero, and a dipole correction. Sites and saddles were run without spin, unless a test of each found a lower magnetic state. Each site and saddle is converged to 0.03 eV/Å on DFT's own forces, and each saddle's DFT curvature along its path is negative or nearly zero, unless a doubt says otherwise. Forces had an SCF tolerance of 1e-6 eV an atom, which is looser than the default. Each energy had the default, and the program's search for lower electronic states.", "PBEsol": "Converged in the same way at its own lattice constant (-0.6%), with a cutoff of 420 eV. Its points began at r²SCAN+rVV10's, and it had no search of its own for other sites or paths.", "RPBE": "Converged in the same way at its own lattice constant (+3.3%), with a cutoff of 420 eV. Its points began at r²SCAN+rVV10's, and it had no search of its own for other sites or paths.", "search": "The learned potential PET-MAD-S v1.6.0, corrected to this case's 24 r²SCAN+rVV10 points, proposed the structures. From 6 unlike places it found 2 sites and traced 1 path between sites, and 4 exchanges with one surface atom, of which DFT followed the lowest if it came within about 0.6 eV of the hops. Every energy here is DFT's, but which sites a saddle joins, and the stability of each point in other directions, rest on that corrected potential.", "left_out": "The energies have no zero-point or thermal part, and no spin–orbit coupling. The cell is neutral, and the surface has no defects but those named."}, "known_errors": ["No measurement on a strained, capped, alloyed or partly covered metal was compared. Against 87 measured barriers on flat faces, mostly of metals, r²SCAN+rVV10's median error is 26% (0.08 eV), more often too high than too low, which misses our mark of 20%. Between cases that share an adatom or a substrate and differ by over 0.1 eV, it has the right order in 169 of 186 pairs, with a mean error of 47% of the mean difference. The measurements have errors too, and those of different laboratories sometimes differ severalfold. On the 67 that all three have, the median errors are 25% in r²SCAN+rVV10, 26% in PBEsol and 19% in RPBE.", "Against 26 measured adsorption energies of metal atoms, nearly all on metals, r²SCAN+rVV10's median error is 26% (0.53 eV; always guessing the measured median gives 15%), and it binds too strongly in 21. That misses our mark of 10%.", "A harder search from other starts, begun on another potential, was made for 24 random cases of this sort. It changed none of 31 barriers by over 0.03 eV, and 2 more had a value in only one of the searches. Rearranged structures are only met by chance, and it met one over 0.1 eV below the usual search's lowest in 1 of those cases. In one its lowest site was 1.6 eV (20%) higher.", "In 15 random cases on flat metals, two more layers with a finer k-mesh and more vacuum changed barriers by a mean of 0.01 eV (2% of their mean size) and at most 0.03 eV, and adsorption energies by a mean of 0.04 eV (1% or less of their mean size) and at most 0.14 eV. In 1 case the larger cell gave no barrier. In one more the two cells' lowest sites were unlike structures, 2.8 eV apart.", "In 11 random cases on flat metals, a wider cell changed barriers by a mean of 0.01 eV (3% of their mean size) and at most 0.07 eV, and adsorption energies by a mean of 0.04 eV (1% of their mean size) and at most 0.11 eV. In one more the two cells' lowest sites were unlike structures, 1.1 eV apart."], "meanings": "An adsorption energy is from the clean slab and the free atom, and is negative where the atom binds. A barrier for hopping is the highest saddle on the lowest route that was found from the adatom's lowest site to a copy of it, less that site's energy. A structure counts as rearranged, and not as a site, if an atom of the slab has left its place, or if the adatom lies over 2 Å below where it would touch the slab from above (by covalent radii). In an exchange the adatom takes a surface atom's place, and that atom becomes the adatom. Its barrier also counts from the lowest site.", "energies_eV": {"barrier for hopping, in the easiest direction": {"r²SCAN+rVV10": 0.057, "PBEsol": 0.065, "RPBE": 0.044}, "barrier for exchange with a surface atom": {"r²SCAN+rVV10": 0.638, "PBEsol": 0.717, "RPBE": 0.379}, "adsorption energy": {"r²SCAN+rVV10": -2.569, "PBEsol": -2.779, "RPBE": -1.991}}, "agreement_between_methods": ["The barrier for hopping spans 0.021 eV among these 3 methods, or 38% of their mean size.", "The adsorption energy spans 0.788 eV among these 3 methods, or 32% of their mean size.", "Of the easiest hop and exchange, the easiest hop is lower in r²SCAN+rVV10, PBEsol and RPBE.", "They agree on the sign of each energy that more than one of them gives."], "rates_per_second": {"about": "At 25, 100, 250 and 400 °C, for crossing one copy of that saddle from the site that its barrier counts from, by transition-state theory with no tunnelling or recrossing. Every method takes r²SCAN+rVV10's prefactors, which treat the adatom alone, on a held slab, as a quantum harmonic oscillator. The prefactors haven't been checked against measurements, and an error of 0.1 eV in a barrier changes a rate 49-fold at 25 °C and 5.6-fold at 400 °C.", "hopping, in the easiest direction": {"prefactor": "2.4e12, 2.4e12, 2.4e12, 2.4e12 (from vibrations of 3.2, 3.2 and 6.4 THz at the site, and 4.3 and 6.5 THz across the saddle)", "note": "The barrier is under 3 kT from 25 °C in r²SCAN+rVV10, PBEsol and RPBE. The motion is then no longer by separate hops, and the rate is only a scale.", "r²SCAN+rVV10": "2.6e11, 4.1e11, 6.9e11, 9.1e11", "PBEsol": "1.9e11, 3.2e11, 5.7e11, 7.9e11", "RPBE": "4.4e11, 6.2e11, 9.1e11, 1.1e12", "fastest_over_slowest": "2.3, 1.9, 1.6, 1.4"}, "exchange with a surface atom": {"prefactor": "2.4e12, 2.4e12, 2.4e12, 2.4e12 (assumed to be that for hopping in the easiest direction, so these rates may be tenfold off or more)", "r²SCAN+rVV10": "4.0e1, 5.9e3, 1.7e6, 4.1e7", "PBEsol": "1.8e0, 5.0e2, 3.0e5, 1.0e7", "RPBE": "9.5e5, 1.8e7, 5.4e8, 3.5e9", "fastest_over_slowest": "5.2e5, 3.7e4, 1.8e3, 3.4e2"}}, "routes_in_r²SCAN+rVV10": {"barrier for hopping, in the easiest direction": "Routes of this height span the whole plane. On the corrected potential one of them has 2 moves, of 1.6 and 1.6 Å, and advances by (-1.4, -2.4) Å.", "barrier for exchange with a surface atom": "On the corrected potential the Ag atom that is pushed out ends 2.7 Å from where the adatom was."}, "sites_and_saddles_in_r²SCAN+rVV10": {"lowest site": {"place": "an fcc hollow (above no atom of the second layer)", "nearest_neighbours_A": "3 Ag at 2.59", "height_over_the_clean_slab's_outermost_atom_A": 2.0, "most_displaced_atom_of_the_slab": "Ag, by 0.04 Å", "adatom's_Bader_charge_e": 0.77, "adatom's_Hirshfeld_moment_muB": 0.0, "change_in_the_work_function_eV": -0.12, "atoms_around_the_adatom_A": "Al 0.00 0.00 0.00; Ag 1.43 -0.82 -2.00; Ag 0.00 1.65 -2.00; Ag -1.43 -0.82 -2.00; Ag 2.79 1.61 -1.96; Ag 0.00 -3.23 -1.96; Ag -2.79 1.61 -1.96"}, "saddle of the hop": {"energy_over_the_lowest_site_eV": 0.057, "place": "a bridge", "nearest_neighbours_A": "2 Ag at 2.53, 1 Ag at 2.95", "height_over_the_clean_slab's_outermost_atom_A": 1.99, "most_displaced_atom_of_the_slab": "Ag, by 0.15 Å", "adatom's_Bader_charge_e": 0.74, "adatom's_Hirshfeld_moment_muB": 0.0, "change_in_the_work_function_eV": -0.11, "adatom's_rough_share_of_the_motion_along_the_path": 0.96, "atoms_around_the_adatom_A": "Al 0.00 0.00 0.00; Ag 0.66 -1.31 -2.06; Ag -0.81 1.23 -2.06; Ag 1.99 1.15 -1.85; Ag -2.13 -1.23 -1.87; Ag 3.43 -1.26 -1.98; Ag 0.62 3.60 -1.98"}, "saddle of the exchange": {"energy_over_the_lowest_site_eV": 0.638, "nearest_neighbours_A": "1 Ag at 2.43, 1 Ag at 2.52, 1 Ag at 2.53", "height_over_the_clean_slab's_outermost_atom_A": 1.85, "most_displaced_atom_of_the_slab": "Ag, by 1.74 Å, with its neighbours 1 Al at 2.43, 2 Ag at 2.70, 2 Ag at 3.09 Å", "adatom's_Bader_charge_e": 1.06, "adatom's_Hirshfeld_moment_muB": 0.0, "change_in_the_work_function_eV": -0.11, "adatom's_rough_share_of_the_motion_along_the_path": 0.33, "atoms_around_the_adatom_A": "Al 0.00 0.00 0.00; Ag -2.08 -1.22 -0.31; Ag 0.04 1.64 -1.91; Ag 1.45 -0.80 -1.91; Ag -2.71 1.46 -1.72; Ag -0.08 -3.10 -1.73; Ag 2.83 1.62 -1.81"}, "end of the exchange": {"nearest_neighbours_A": "1 Ag at 2.50, 2 Ag at 2.69, 2 Ag at 2.72, 1 Ag at 2.75, 2 Ag at 2.76, 2 Ag at 2.88", "height_over_the_clean_slab's_outermost_atom_A": -0.25, "most_displaced_atom_of_the_slab": "Ag, by 2.23 Å, with its neighbours 1 Al at 2.50, 2 Ag at 2.77 Å", "place": "in the place of the atom that it pushed out", "adatom's_Bader_charge_e": 1.37, "adatom's_Hirshfeld_moment_muB": 0.0, "change_in_the_work_function_eV": -0.37, "atoms_around_the_adatom_A": "Al 0.00 0.00 0.00; Ag -0.99 -0.57 2.22; Ag 1.33 -0.85 -2.17; Ag -0.07 1.58 -2.17; Ag 2.71 -0.04 0.25; Ag 1.32 2.36 0.25; Ag -1.46 -0.84 -2.16; Ag 1.30 -2.42 0.29; Ag -1.45 2.33 0.29; Ag -1.47 -2.46 0.26; Ag -2.87 -0.04 0.26; Ag 2.73 1.58 -2.16; Ag -0.07 -3.27 -2.14; Ag -2.87 1.58 -2.14"}, "other site 1": {"energy_over_the_lowest_site_eV": 0.03, "place": "an hcp hollow (above an atom of the second layer)", "nearest_neighbours_A": "2 Ag at 2.59, 1 Ag at 2.60", "height_over_the_clean_slab's_outermost_atom_A": 2.02, "most_displaced_atom_of_the_slab": "Ag, by 0.04 Å", "adatom's_Bader_charge_e": 0.77, "adatom's_Hirshfeld_moment_muB": 0.0, "change_in_the_work_function_eV": -0.12, "atoms_around_the_adatom_A": "Al 0.00 0.00 0.00; Ag 0.00 -1.65 -2.00; Ag 1.43 0.83 -2.00; Ag -1.43 0.83 -2.00; Ag 2.79 -1.61 -1.98; Ag -2.80 -1.61 -1.98; Ag 0.00 3.23 -1.98"}}, "clean_surface": {"work_function_eV": {"r²SCAN+rVV10": 4.52, "PBEsol": 4.64, "RPBE": 4.24}, "top_layer's_d_band_centre_from_the_Fermi_level_eV": {"r²SCAN+rVV10": {"Ag": -4.57}}}, "free_atom": {"moment_muB": {"r²SCAN+rVV10": 1.0, "PBEsol": 1.0, "RPBE": 1.0}}, "run_times": ["r²SCAN+rVV10 relaxation of a bulk metal in the DFT code (1 atoms): 8 s on 8 vCPUs (AMD EPYC).", "r²SCAN+rVV10 relaxation of a clean slab (64 atoms): 320 s on 16 vCPUs (AMD EPYC).", "search for sites and paths on the learned potential PET-MAD-S v1.6.0 (65 atoms): 147 s on 8 vCPUs (Intel Xeon).", "r²SCAN+rVV10 single points that steer the search in the DFT code, 4 runs (65 atoms): 13 to 18 s each on one H100.", "search for sites and paths on the learned potential PET-MAD-S v1.6.0, corrected to the DFT points so far, 5 runs (65 atoms): 184 to 749 s each on 8 vCPUs (AMD EPYC, Intel Xeon).", "r²SCAN+rVV10 points that settle a minimum, and its search for lower states, in the DFT code, 4 runs (65 atoms): 30 to 46 s each on one H100.", "r²SCAN+rVV10 points that settle a saddle, and its search for lower states, in the DFT code, 3 runs (65 atoms): 34 to 45 s each on one H100.", "r²SCAN+rVV10 single point of a clean slab, with the search for lower states, in the DFT code (64 atoms): 484 s on 16 vCPUs (AMD EPYC).", "r²SCAN+rVV10 states of a free atom in the DFT code (1 atoms): 222 s on 8 vCPUs (AMD EPYC).", "r²SCAN+rVV10 single points for the adatom's vibrations in the DFT code, 2 runs (65 atoms): 19 to 34 s each on one H100.", "PBEsol relaxation of a bulk metal in the DFT code (1 atoms): 8 s on 8 vCPUs (AMD EPYC).", "PBEsol relaxation of a clean slab, 2 runs (64 atoms): 29 to 242 s each on 16 vCPUs (AMD EPYC, Intel Xeon).", "PBEsol single point of a clean slab, with the search for lower states, in the DFT code (64 atoms): 573 s on 16 vCPUs (Intel Xeon).", "PBEsol states of a free atom in the DFT code (1 atoms): 65 s on 8 vCPUs (AMD EPYC).", "PBEsol points that settle a minimum, and its search for lower states, in the DFT code, 2 runs (65 atoms): 25 to 37 s each on one H100.", "PBEsol points that settle a saddle, and its search for lower states, in the DFT code, 2 runs (65 atoms): 29 to 39 s each on one H100.", "RPBE relaxation of a bulk metal in the DFT code (1 atoms): 8 s on 8 vCPUs (AMD EPYC).", "RPBE relaxation of a clean slab, 2 runs (64 atoms): 37 to 377 s each on 16 vCPUs (AMD EPYC 9755, Intel Xeon).", "RPBE single point of a clean slab, with the search for lower states, in the DFT code (64 atoms): 329 s on 16 vCPUs (AMD EPYC).", "RPBE states of a free atom in the DFT code (1 atoms): 41 s on 8 vCPUs (AMD EPYC).", "RPBE points that settle a minimum, and its search for lower states, in the DFT code, 2 runs (65 atoms): 26 to 31 s each on one H100.", "RPBE points that settle a saddle, and its search for lower states, in the DFT code, 2 runs (65 atoms): 27 to 53 s each on one H100."]}